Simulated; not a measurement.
{"formula": "C17H14NOP", "space_group": "P-1", "property": "refractive index and optical absorption", "method": {"name": "r²SCAN+rVV10 by independent particles, moved to HSE06's gap, without excitons, local fields, phonons or spin–orbit coupling", "program": "dft", "known_error": "In our tests on three crystals of molecules or rare-gas atoms the refractive index was 6 to 9% too high, partly because their relaxed cells are denser than the measured ones."}, "notes": ["Local fields, which are strong in a molecule or a molecular ion, would lower the index most along its bonds, and can halve the birefringence, though they hardly changed a carbonate's.", "The onsets rest on HSE06's gap, which is too narrow in such crystals, and leave out excitons, which lower a real edge and so take back much of that error, or reverse it. In our two tests, that gap lay 0.3 and 0.4 eV above the measured edge of absorption.", "The remaining notes are on the crystal's structure and ground state.", "In a crystal of molecules, the gap in r²SCAN+rVV10 was typically 35 to 45% narrower than by G₀W₀ in our tests."], "structure": {"cell": {"a": 8.081, "b": 8.966, "c": 10.258, "alpha": 71.32, "beta": 74.7, "gamma": 79.04}, "sites": [["C", "2i", 0.0251, 0.2306, 0.3931], ["C", "2i", 0.0723, 0.3378, 0.1407], ["C", "2i", 0.0787, 0.8476, 0.1841], ["C", "2i", 0.0769, 0.7184, 0.8579], ["C", "2i", 0.1126, 0.6849, 0.2407], ["C", "2i", 0.1242, 0.3144, 0.2664], ["C", "2i", 0.124, 0.827, 0.6057], ["C", "2i", 0.1759, 0.801, 0.731], ["C", "2i", 0.1988, 0.9307, 0.0729], ["C", "2i", 0.2692, 0.604, 0.1883], ["C", "2i", 0.2935, 0.4598, 0.5094], ["C", "2i", 0.3172, 0.4093, 0.649], ["C", "2i", 0.3357, 0.3525, 0.4326], ["C", "2i", 0.3531, 0.8511, 0.0179], ["C", "2i", 0.3879, 0.6886, 0.0765], ["C", "2i", 0.3842, 0.2574, 0.7071], ["C", "2i", 0.436, 0.1469, 0.626], ["H", "2i", 0.0426, 0.0897, 0.775], ["H", "2i", 0.0172, 0.6201, 0.325], ["H", "2i", 0.0626, 0.21, 0.4919], ["H", "2i", 0.1155, 0.6995, 0.956], ["H", "2i", 0.1489, 0.4012, 0.0409], ["H", "2i", 0.1696, 0.0573, 0.0285], ["H", "2i", 0.1995, 0.8918, 0.506], ["H", "2i", 0.2436, 0.5806, 0.4634], ["H", "2i", 0.2918, 0.8453, 0.731], ["H", "2i", 0.2811, 0.4936, 0.7106], ["H", "2i", 0.4061, 0.2175, 0.813], ["H", "2i", 0.4447, 0.9132, 0.9279], ["H", "2i", 0.4382, 0.121, 0.4329], ["H", "2i", 0.5075, 0.6259, 0.0329], ["P", "2i", 0.3265, 0.3903, 0.2482], ["O", "2i", 0.4921, 0.9911, 0.3332], ["N", "2i", 0.4031, 0.202, 0.4921]], "relaxed_in": "r²SCAN+rVV10", "starting_structure": "a measured one from the Crystallography Open Database"}, "values": {"refractive_index_at_long_wavelengths": 1.84, "electronic_permittivity": 3.39, "refractive_index_at_589_nm": 1.91, "refractive_index_at_589_nm_by_polarisation": {"at 36° from a": 1.84, "at 35° from b": 1.86, "at 49° from c": 2.01}, "birefringence_at_long_wavelengths": 0.143, "birefringence_at_589_nm": 0.171, "abbe_number": 17, "onset_of_direct_absorption_at_1_per_μm_eV": 3.74, "onset_above_band_gap_eV": 0.11, "onset_of_direct_absorption_at_10_per_μm_eV": 3.79, "direct_absorption_at_589_nm_per_μm": 0, "efficiency_of_an_ideal_solar_cell_0.5_μm_thick_by_direct_absorption_percent": 0.4}, "ground_state": {"method": "r²SCAN+rVV10", "program": "dft", "energy_above_hull_meV_per_atom": 213, "magnetic_order": "none"}, "notes_on_the_results": {"notes": ["Every transition is moved up by 0.78 eV, which makes the least direct gap 3.68 eV, as in HSE06. The band gap in HSE06 is 3.64 eV, and without phonons nothing is absorbed between the two.", "The transition across r²SCAN+rVV10's least direct gap, at Γ, is forbidden or nearly so: its Kane energy 2|p|²/m is under 0.01 eV. The first transition at that point whose mean Kane energy is 1 eV or more lies 1.45 eV higher.", "Some polarisation reaches 1 per μm at 3.73 eV, and at 4.20 eV all of them do, a spread of 0.47 eV. The first polarisation lies at 33° from c and the last at 29° from a, 88° apart.", "Up to 11 eV, the mean ε₂, smoothed by 0.1 eV, has peaks of 1.6 at 3.9 eV, 5.3 at 6.2 eV and 1.5 at 7.7 eV."]}, "run_times": {"this_property": ["HSE06 single point with band energies (68 atoms, 18 k-points, bands at 7 k-points): 28 s on 32 vCPUs (AMD EPYC).", "r²SCAN+rVV10 single point with independent-particle optics (68 atoms, 36 k-points, 262 bands, k·p interpolation between the k-points): 49 s on 16 vCPUs (AMD EPYC).", "r²SCAN+rVV10 single point with independent-particle optics (68 atoms, 36 k-points, 1 k-point for the optics, 95 empty bands): 28 s on 16 vCPUs (AMD EPYC).", "Together these used 35 vCPU-minutes."]}}